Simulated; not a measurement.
{"formula": "UPtSn", "space_group": "P-62m", "property": "relaxed structure and formation energy", "method": {"name": "r²SCAN", "program": "dft", "known_error": "On compounds of Pa to Cm in our tests, with or without rVV10, it missed over 50 measured formation enthalpies by 0.07 to 0.08 eV per atom and 147 volumes by 2.2% on average."}, "notes": ["A learned potential took the relaxation's first steps, and DFT finished it. No distortion of lower symmetry was looked for, except any that an order of spins or orbitals brings, so the crystal may be unstable against one.", "The values with spin–orbit coupling rest on a further run, with no atom moved and the spins started along c. All the others leave it out. With Pa to Cm we haven't tested the coupling's effect on the formation energy against measurement, and it can differ much between functionals and between programs.", "The hull is built from a list of measured and predicted phases of these elements, in the same method. Most of those were relaxed by a learned potential and then loosely by DFT, which in a few left the potential's cell as it was.", "In our tests the cohesive energies of 22 transition metals missed by 0.4 eV per atom on average, and a compound carries its elements' errors in proportion.", "In our tests the cohesive energies of Th to Cm missed by up to 1 eV per atom.", "The states at the Fermi level are averaged over about 0.1 eV.", "A label such as Pt1 counts that element's sites, in the structure's order.", "The formation energy is relative to α-U, fcc Pt and grey Sn.", "r²SCAN puts grey tin, the reference for Sn, about 0.1 eV per atom too far below white tin, the metal (against the real difference in Mehl et al., arXiv:2010.07168). So a metal's formation energy can be about 0.1 eV too high for each Sn atom, as our fit to measured intermetallics also finds, with a wide scatter. That changes its energy above the hull only where elemental Sn is a competing phase.", "A partly filled 5f shell has several states in r²SCAN, and a calculation can end in one that is up to 0.1 eV per atom above the lowest, with another gap and another ranking of the magnetic orders. In our tests, r²SCAN's volumes for metals with moments on uranium ran from 4% too small to 7% too large.", "The moments on uranium are the spins alone, without the orbital moment, which opposes the spin and is usually as large or larger. The real moments on uranium, and their order, may be quite different, and in many such metals they vanish.", "Uranium has no stable isotope, so this crystal is radioactive.", "DFT can miss strong correlation in the 5f bands of uranium, so the real states at the Fermi level may be quite different.", "r²SCAN can give a metal moments that are too large, or that the real one lacks, and can choose the wrong order."], "caution": "Some of these results are doubtful; see the notes after them.", "values": {"formation_energy_eV_per_atom": -0.753, "energy_above_hull_meV_per_atom": 16, "cohesive_energy_eV_per_atom": 5.55, "band_gap_eV": 0.0, "states_at_fermi_level_per_eV_per_atom": 0.52, "unenhanced_sommerfeld_coefficient_mJ_per_K2_per_mol_of_atoms": 1.24, "density_g_per_cm3": 13.49, "volume_Å3_per_atom": 22.64, "magnetic_order": "antiferromagnetic", "kind_of_order_is_decided_in_this_method": true, "net_moment_μB_per_formula_unit": 0.0, "formation_energy_with_spin_orbit_eV_per_atom": -0.735, "band_gap_with_spin_orbit_eV": 0.0, "states_at_fermi_level_with_spin_orbit_per_eV_per_atom": 0.7, "dimensions_of_bonding": 3, "is_polar": false, "nearest_neighbours_Å": {"Pt–Sn": 2.81, "U–Pt": 3.08}, "neighbours": {"U": "5 Pt at 3.08 Å and 6 Sn (2 at 3.29 and 4 at 3.39 Å)", "Pt1": "6 Sn at 2.81 Å and 3 U at 3.08 Å", "Pt2": "3 Sn at 2.87 Å and 6 U at 3.08 Å", "Sn": "4 Pt (2 at 2.81 and 2 at 2.87 Å), 6 U (2 at 3.29 and 4 at 3.39 Å) and 2 Sn at 3.31 Å"}, "shortest_distances_of_other_pairs_Å": {"U–U": 3.96}, "lowest_mixture_of_other_formulas": [{"formula": "U3Pt3Sn4", "space_group": "I-43d", "share_of_atoms": 0.667, "formation_energy_eV_per_atom": -0.674, "structure_is_from": "the Materials Project"}, {"formula": "U2Pt2Sn", "space_group": "P4/mbm", "share_of_atoms": 0.333, "formation_energy_eV_per_atom": -0.829, "structure_is_from": "the Materials Project"}], "energy_above_that_mixture_meV_per_atom": -27}, "measured": ["Measured on USnPt (MgAgAs type, F-43m): Sommerfeld coefficient 3.63 mJ/(K²·mol of atoms).", "Measured on UPtSn (MgAgAs type, F-43m): Sommerfeld coefficient 3.67 mJ/(K²·mol of atoms) (low-temperature C/T, lowest T or extrapolated to 0 K).", "Measured on USnPt (F-43m): volume 24.14 Å³/atom (diffraction)."], "structure": {"cell": {"a": 7.549, "c": 4.129}, "sites": [["U", "3f", 0.4081, 0, 0], ["Pt", "1a", 0, 0, 0], ["Pt", "2d", "1/3", "2/3", 0.5], ["Sn", "3g", 0.7468, 0, 0.5]], "relaxed_in": "r²SCAN", "before_relaxation": {"source": "a calculated one from the Materials Project", "space_group": "P-62m", "cell": {"a": 7.462, "c": 4.163}, "sites": [["U", "3f", 0.4121, 0, 0], ["Pt", "1a", 0, 0, 0], ["Pt", "2d", "1/3", "2/3", 0.5], ["Sn", "3g", 0.7456, 0, 0.5]]}}, "notes_on_the_results": {"notes": ["The crystal lies 16 meV per atom above another structure of this formula, a measured one (COD 1522661) in space group F-43m. That structure has a formation energy of −0.769 eV per atom and 24.6 Å³ per atom, and is listed with 3 atoms in its primitive cell. On its own mesh of k-points, that structure's gap is zero in r²SCAN.", "In its magnetic order, a distortion shifts atoms by up to 0.04 Å, which is averaged out in the structure that is given.", "Spin–orbit coupling's change in the states at the Fermi level is so large that it may come from a sharp peak in the density of states, and is then unreliable."]}, "run_times": {"relaxation_and_ground_state": ["r²SCAN single point, 7 runs (9 atoms): from 52 s (54 k-points, spin-polarised) to 3.5 min (270 k-points, spin-polarised, light settings) on 4 vCPUs (AMD EPYC), summing to 14 min.", "r²SCAN single point, 10 runs (spin-polarised): from 50 s (18 atoms, 135 k-points, light settings) to 17 min (18 atoms, 180 k-points, light settings) on 16 vCPUs (AMD EPYC), summing to 49 min.", "r²SCAN relaxation, 3 runs (spin-polarised): from 2.1 min (9 atoms, 225 k-points, 6 steps) to 6.5 min (18 atoms, 5×5×5 k-mesh, 6 steps) on 16 vCPUs (AMD EPYC), summing to 14 min.", "r²SCAN single point with band energies (18 atoms, 294 k-points, bands at 108 k-points, spin-polarised): 6.3 min on 16 vCPUs (AMD EPYC).", "r²SCAN single point with density of states (18 atoms, 48 k-points, 384-point k-mesh for the density of states, spin-polarised): 1.7 min on 16 vCPUs (AMD EPYC).", "r²SCAN+SOC single point with density of states (18 atoms, 48 k-points, 384-point k-mesh for the density of states): 18 min on 16 vCPUs (AMD EPYC).", "Together these used 25 vCPU-hours."]}}